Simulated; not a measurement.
{"formula": "CuSCN", "space_group": "R3m", "property": "refractive index and optical absorption", "method": {"name": "r²SCAN by independent particles, moved to HSE06's gap, without excitons, local fields, phonons or spin–orbit coupling", "program": "dft", "known_error": "In our tests on 54 crystals with direct gaps over 1.2 eV, it missed the refractive index measured below the gap by 3% on average, while Abbe numbers were about a quarter too high, and absorption near the edge was often only half the measured."}, "notes": ["Local fields, which are strong in a molecule or a molecular ion, would lower the index most along its bonds, and can halve the birefringence.", "The onsets share the error of HSE06's gap. In our tests on 80 compounds of Cu or Ag, HSE06 missed the measured gap by 0.35 eV on average, and was usually too narrow.", "Coordinates of k are in the reciprocal axes of the conventional cell.", "The remaining notes are on the crystal's structure and ground state.", "r²SCAN puts Cu's and Ag's filled d levels too high, so such a compound's gap is typically 0.6 to 1.1 eV too narrow, and can close."], "values": {"refractive_index_at_long_wavelengths": 2.13, "electronic_permittivity": 4.56, "refractive_index_at_589_nm": 2.23, "refractive_index_at_589_nm_by_polarisation": {"across c": 1.97, "along c": 2.68}, "birefringence_at_long_wavelengths": 0.618, "birefringence_at_589_nm": 0.703, "abbe_number": 16, "onset_of_direct_absorption_at_1_per_μm_eV": 3.8, "onset_above_band_gap_eV": 0.39, "onset_of_direct_absorption_at_10_per_μm_eV": 4.43, "direct_absorption_at_589_nm_per_μm": 0, "efficiency_of_an_ideal_solar_cell_0.5_μm_thick_by_direct_absorption_percent": 0.2}, "structure": {"cell": {"a": 3.788, "c": 16.378}, "sites": [["Cu", "3a", 0, 0, 0], ["C", "3a", 0, 0, 0.1861], ["N", "3a", 0, 0, 0.115], ["S", "3a", 0, 0, 0.2876]], "relaxed_in": "r²SCAN", "starting_structure": "a calculated one from the Materials Project"}, "ground_state": {"method": "r²SCAN", "program": "dft", "energy_above_hull_meV_per_atom": 286, "magnetic_order": "none"}, "notes_on_the_results": {"notes": ["Every transition is moved up by 0.96 eV, which makes the least direct gap 3.77 eV, as in HSE06. The band gap in HSE06 is 3.40 eV, and without phonons nothing is absorbed between the two.", "The transition across r²SCAN's least direct gap, at the zone-boundary point k = (0, 0, 1.5), is allowed: its Kane energy 2|p|²/m is 2.5 eV, as a mean over polarisations (3.7 across c and 0.00 along c). That is summed over the 2 transitions within about 0.03 eV of the lowest.", "Some polarisation reaches 1 per μm at 3.78 eV, and at 4.42 eV all of them do, a spread of 0.64 eV. By axis, it is first reached at 3.78 eV across c and 4.42 eV along c.", "Up to 11 eV, the mean ε₂, smoothed, has peaks of 14 at 4.9 eV and 5.5 at 8.2 eV."]}, "run_times": {"this_property": ["HSE06 single point with band energies (4 atoms, 196 k-points, bands at 2 k-points): 11 s on 16 vCPUs (AMD EPYC).", "r²SCAN single point with independent-particle optics, 2 runs (4 atoms, 256 k-points): 4 s (1 k-point for the optics, 8 empty bands) and 53 s (15 empty bands) on 4 vCPUs (AMD EPYC).", "Together these used 6.7 vCPU-minutes."]}}